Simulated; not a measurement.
{"formula": "Y3Pd2", "space_group": "R-3", "property": "plasma frequency and Fermi velocity", "method": {"name": "r²SCAN", "program": "The DFT code and BoltzTraP2 26.3.1", "known_error": "In our tests on 28 metals, its plasma frequencies missed the measured ones by 13% in the median and were mostly too high, most of all in the magnets Fe and FeSn, at 1.7 and 2.6 times the measured."}, "notes": ["BoltzTraP2 interpolated the bands from 2613 irreducible k-points. The sums over the Fermi surface are at 300 K, without spin–orbit coupling. The plasma frequency is Drude's, unscreened. All electrons are taken to have one mean free path λ, which isn't calculated. Correlations that make electrons heavier are left out."], "caution": "The crystal's structure or ground state is in some doubt; see the notes after the results.", "structure": {"cell": {"a": 8.775, "c": 16.549}, "sites": [["Y", "3a", 0, 0, 0], ["Y", "6c", 0, 0, 0.205], ["Y", "18f", 0.0146, 0.2512, 0.5925], ["Pd", "18f", 0.0211, 0.6104, 0.5684]], "relaxed_in": "r²SCAN", "starting_structure": "a calculated one from the Materials Project"}, "values": {"plasma_frequency_eV": 1.88, "rms_fermi_velocity_1e5_m_per_s": 1.81, "resistivity_times_mean_free_path_1e-16_ohm_m2": 27.4, "lowest_plasma_frequency_eV": 1.76, "highest_plasma_frequency_eV": 2.09, "resistivity_times_mean_free_path_along_best_axis_1e-16_ohm_m2": 22.3, "resistivity_times_mean_free_path_along_worst_axis_1e-16_ohm_m2": 31.0}, "ground_state": {"method": "r²SCAN", "program": "dft", "energy_above_hull_meV_per_atom": 13, "magnetic_order": "none"}, "notes_on_the_results": {"notes": ["The plasma frequency is 1.76 eV in the ab plane and 2.09 along c, with a root mean square of 1.88.", "The resistivity times λ is 31.0 × 10⁻¹⁶ Ω m² in the ab plane and 22.3 along c, with a harmonic mean of 27.4.", "The remaining notes are on the crystal's structure and ground state.", "Learned potentials relaxed some other structures of this formula and put them higher, and DFT didn't calculate them, so one may still be lower."]}, "run_times": {"this_property": ["r²SCAN single point with band energies, 12 runs (15 atoms, 162 k-points): from 14 s (bands at 44 k-points) to 66 s (bands at 795 k-points) on 16 vCPUs (AMD EPYC), summing to 8.0 min.", "BoltzTraP2, band interpolation and Boltzmann transport, 5 runs (15 atoms): from 2 s (9 bands, 44 irreducible k-points) to 46 s (10 bands, 2,613 irreducible k-points) on 4 vCPUs (AMD EPYC), summing to 61 s.", "Together these used 2.2 vCPU-hours."]}}